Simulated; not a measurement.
{"formula": "C6H8Cl2O4Pb2", "space_group": "P2_1/c", "property": "surface energy and band edges", "of": {"face": "(0 0 1)", "termination": "Cl (out of HOCl), with PbH (out of PbHCO) at 1.88 Å, half a plane of H at 2.00 Å, HCl (out of HOCl) at 2.15 Å, O (out of HOCl) at 2.27 Å, half a plane of H at 2.43 Å, CO (out of PbHCO) at 2.59 Å, C at 2.94 Å, C at 3.18 Å, C at 3.36 Å, C at 3.60 Å, PbHCO at 3.98 Å, 2 H at 4.12 Å, HOCl at 4.27 Å, HO (out of HOCl) at 4.39 Å and 2 H at 4.55 Å beneath it as cut"}, "method": {"name": "r²SCAN+rVV10 on a slab, with HSE06 for the band edges that are marked so", "program": "dft", "known_error": "In our tests on ten faces, ionisation energies were on average 0.4 eV off in HSE06 and 0.8 in r²SCAN, and up to 1.1 and 1.7 too low (MgO), and seven faces' affinities 0.3 and 0.4 eV off on average, and up to 0.9 and 1.2; the surface energy is untested."}, "notes": ["The band edges are the crystal's own, and leave out the face's states in the gap.", "The cut isn't flat, but goes round some atoms.", "The cut breaks 5.2 Pb–Cl (3.00 to 3.11 Å) and 3.5 Pb–O (2.63 Å) bonds per nm², for the two new faces together.", "The slab is bare and stoichiometric. A learned potential (PET-OMat) chose its cut and starting positions, from which r²SCAN+rVV10 relaxed it, with its middle held. A reconstruction may have been missed.", "The remaining notes are on the crystal's structure and ground state.", "The gap in r²SCAN+rVV10 is typically 20 to 30% too narrow, by our tests.", "With spin–orbit coupling a gap in r²SCAN+rVV10 is usually too narrow, so it needn't be nearer the real one than the gap without."], "caution": "Some of these results are doubtful; see the notes after them.", "structure": {"cell": {"a": 4.166, "b": 27.724, "c": 5.542, "beta": 129.88}, "sites": [["Pb", "4e", -0.026, 0.1751, 0.1742], ["H", "4e", 0.0305, 0.5412, 0.1987], ["H", "4e", 0.1396, 0.5397, 0.7013], ["H", "4e", 0.2511, 0.0701, 0.8261], ["H", "4e", 0.4563, 0.5141, 0.2602], ["C", "4e", 0.0728, 0.5576, 0.8408], ["C", "4e", 0.1257, 0.5231, 0.0775], ["C", "4e", 0.3364, 0.6025, 0.9782], ["O", "4e", 0.4506, 0.6219, 0.8367], ["O", "4e", 0.4482, 0.6195, 0.2349], ["Cl", "4e", 0.0877, 0.2133, 0.7309]], "relaxed_in": "r²SCAN+rVV10", "starting_structure": "a measured one from the Crystallography Open Database", "slab": {"atoms": 220, "thickness_A": 21.3, "surface_cell": {"a": 4.17, "b": 27.72, "gamma": 90.0}}}, "values": {"surface_energy_J_per_m2": 0.36, "ionisation_energy_eV": 7.41, "electron_affinity_eV": 3.2, "ionisation_energy_hse06_eV": 7.89, "electron_affinity_hse06_eV": 2.94, "gap_at_face_eV": 2.65, "filled_surface_states_above_valence_top_eV": 0.94, "empty_surface_states_below_conduction_bottom_eV": 0.62, "tensile_surface_stress_averaged_over_directions_N_per_m": 0.0, "outer_atoms_move_out_from_slab_middle_A": {"Cl": -0.04}}, "ground_state": {"method": "r²SCAN+rVV10", "program": "dft", "energy_above_hull_meV_per_atom": 83, "magnetic_order": "none"}, "notes_on_the_results": {"notes": ["The gap at the face isn't converged with thickness: a thinner slab's is at most 2.05 eV.", "The surface stress isn't converged with thickness: a thinner slab gives 0.2 N/m.", "The values leave out spin–orbit coupling, which takes the crystal's gap from 4.21 to 3.65 eV, and can move both band edges."]}, "run_times": {"this_property": ["The learned potential PET-OMat, first guess at the structure, which DFT may not use (44 atoms): 20 s on 4 vCPUs (AMD EPYC).", "The learned potential PET-OMat, screening and relaxations of candidate slabs, 6 runs: from 10 s (at most 128 atoms) to 29 min (at most 200 atoms, 12 faces) on 16 vCPUs (AMD EPYC), summing to 49 min.", "r²SCAN+rVV10 relaxation in a fixed cell, 6 runs (cell with vacuum): from 15 s (44 atoms, 16 k-points, 7 steps) to 3.0 min (220 atoms, 4 k-points, 10 steps) on 16 vCPUs, summing to 9.0 min.", "r²SCAN+rVV10 single point, 11 runs: from 6 s (44 atoms, 25 k-points) to 72 s (220 atoms, 5 k-points, cell with vacuum) on 16 vCPUs, summing to 5.3 min.", "r²SCAN+rVV10 single point (44 atoms, 9 k-points, cell with vacuum): 23 s on 4 vCPUs (Intel Xeon).", "r²SCAN+rVV10 single point with band energies, 5 runs: from 7 s (44 atoms, 20 k-points, bands at 1 k-point) to 6.8 min (220 atoms, 5 k-points, bands at 15 k-points, cell with vacuum) on 16 vCPUs, summing to 11 min.", "HSE06 single point with band energies (44 atoms, 20 k-points, bands at 7 k-points): 34 s on 32 vCPUs (Intel Xeon).", "HSE06 single point, 3 runs (cell with vacuum): from 31 s (44 atoms, 9 k-points) to 2.8 min (132 atoms, 3 k-points) on 16 vCPUs, summing to 5.4 min.", "Together these used 22 vCPU-hours.", "These runs were for 3 cuts of its faces together."]}}